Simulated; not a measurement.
{"formula": "Y4GeAs2", "space_group": "I-42d", "property": "magnetic ordering temperature, exchange couplings and magnons", "method": {"name": "r²SCAN linear response, with a classical Monte Carlo", "program": "The DFT code and UppASD 6.0.2"}, "notes": ["The spins are turned slightly, with all the electrons free to relax, and the energy is mapped on E = −Σ J e·e over pairs of unit vectors, so a positive J favours parallel spins.", "The Curie–Weiss temperature is much rougher than an ordering temperature, and can have the wrong sign where couplings compete.", "A coupling's neighbours are the number of such pairs that an atom of its first site has, on average."], "caution": "Some of these results are doubtful; see the notes after them.", "values": {"curie_temperature_K": 304, "mean_field_temperature_K": 402, "curie_weiss_temperature_K": 402, "model_keeps_the_order": true, "magnon_bandwidth_meV": 648, "mean_spins_with_what_they_induce_μB": {"Y": 0.47}, "chief_couplings": [{"pair": "Y–Y", "distance_Å": 3.42, "neighbours": 2, "J_meV": 13.6}, {"pair": "Y–Y", "distance_Å": 3.46, "neighbours": 1, "J_meV": 15.3}, {"pair": "Y–Y", "distance_Å": 3.8, "neighbours": 2, "J_meV": 3.8}, {"pair": "Y–Y", "distance_Å": 4.13, "neighbours": 6, "J_meV": 6.8}, {"pair": "Y–Y", "distance_Å": 5.57, "neighbours": 4, "J_meV": 1.0}, {"pair": "Y–Y", "distance_Å": 5.66, "neighbours": 1, "J_meV": 2.3}, {"pair": "Y–Y", "distance_Å": 5.66, "neighbours": 1, "J_meV": 1.0}, {"pair": "Y–Y", "distance_Å": 5.95, "neighbours": 2, "J_meV": 1.2}, {"pair": "Y–Y", "distance_Å": 5.95, "neighbours": 2, "J_meV": 0.7}]}, "structure": {"cell": {"a": 8.774, "c": 8.754}, "sites": [["Y", "16e", 0.0644, 0.1839, 0.3085], ["Ge", "4a", 0, 0, 0], ["As", "8d", 0.3755, 0.25, 0.125]], "relaxed_in": "r²SCAN", "starting_structure": "a calculated one from the Alexandria database"}, "ground_state": {"method": "r²SCAN", "program": "dft", "energy_above_hull_meV_per_atom": 85, "magnetic_order": "ferromagnetic"}, "notes_on_the_results": {"notes": ["No d or f shell in it has a moment of over 0.25 μB, so the model takes the atoms with the largest moments for its spins. Such moments needn't act as rigid spins, so its temperatures may be far off.", "In this calculation it is a metal.", "All of one atom's couplings add up to: Y +104 meV. The model fades them out between 12 and 24 Å, and each sum is of the faded ones, though the chief couplings are given whole.", "In the model this order is stable against every small turn, so no spiral, canting or other order lies lower.", "Moments this small change their size as they turn, which the model leaves out, so the temperatures may be wrong by a factor of two or more.", "The magnons are from linear spin-wave theory without anisotropy, and the stiffness D of ħω = Dq² is 583 meV Å². That is an exchange stiffness A of 2.6 pJ/m. But the long waves depend too much on distant couplings for that to be given as a value. The higher magnons would be broadened by the electrons' spin flips. The model holds these small moments at a fixed size, so its magnons may be far off.", "The response is on a k-mesh of 256 points, with a smearing of 0.1 eV.", "A metal's distant couplings converge slowly. In our test on 142 metals of up to 16 atoms, by the force theorem, a k-mesh 1.5 times as fine, with the couplings faded out by 36 Å, changed the mean-field temperature by a median 1%. It changed those stiffnesses and magnon speeds that we would give as values by a median 3%, and one in ten by over 14%, and it reversed the order's stability against small turns in 9 of the metals.", "The remaining notes are on the crystal's structure and ground state.", "DFT often gives a metal weak moments that the real one lacks, so this one's may not be real."]}, "run_times": {"this_property": ["r²SCAN single point (14 atoms, 45 k-points, spin-polarised, light settings): 38 s on 4 vCPUs (Intel Xeon).", "r²SCAN single point with exchange couplings (14 atoms, 256 k-points, spin-polarised): 22 min on 16 vCPUs (Intel Xeon).", "UppASD, classical Heisenberg Monte Carlo temperature scan with the model's ground state and spin waves (8 spins and 5,520 couplings per cell, supercells of some thousands of spins): 4.9 min on 4 vCPUs (AMD EPYC).", "Together these used 6.2 vCPU-hours."]}}